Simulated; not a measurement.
{"formula": "Mg2VO2(BO3)", "space_group": "Pbam", "property": "electric field gradients and quadrupole couplings", "method": {"name": "r²SCAN+U (U = 1 eV on V)", "program": "dft", "known_error": "In our tests on 74 crystals, none a known magnet or with a U, 83 quadrupole couplings lay typically 10% from the measured ones, but small ones can be far off, and in four salts with nearly degenerate d orbitals Fe's Mössbauer splittings were mostly 1.6 to 3 times too large."}, "notes": ["The gradients are for atoms at rest. Vzz is the tensor's principal value of largest size. A coupling is the size of eQVzz/h, for the isotope's tabulated quadrupole moment Q (Stone, IAEA, INDC(NDS)-0833, 2021). A site's number counts its element's sites in the structure's order.", "The gradients are those of the magnetic state, whose order, uneven filling of the orbitals or slight distortion can give a site a gradient or an asymmetry that the structure's symmetry forbids. Where it makes a site's atoms differ, the largest is given. An NQR line leaves out the hyperfine field of that order, which would split it.", "The remaining notes are on the crystal's structure and ground state.", "In our tests on oxides, the gap in r²SCAN with a U missed measured ones by 0.5 eV on average, and was about as often too wide as too narrow.", "r²SCAN+U can choose the wrong magnetic order, or give one to a crystal that really has none."], "caution": "Some of these results are doubtful; see the notes after them.", "values": {"sites": {"Mg1": {"Vzz_1e21_V_per_m2": -1.68, "asymmetry": 0.1, "isotope": "25Mg", "quadrupole_coupling_size_MHz": 8.08, "highest_NQR_line_MHz": 2.42}, "Mg2": {"Vzz_1e21_V_per_m2": 0.51, "asymmetry": 0.71, "isotope": "25Mg", "quadrupole_coupling_size_MHz": 2.45, "highest_NQR_line_MHz": 0.679}, "Mg3": {"Vzz_1e21_V_per_m2": -1.81, "asymmetry": 0.19, "isotope": "25Mg", "quadrupole_coupling_size_MHz": 8.72, "highest_NQR_line_MHz": 2.6}, "V": {"Vzz_1e21_V_per_m2": -6.39, "asymmetry": 0.96, "isotope": "51V", "quadrupole_coupling_size_MHz": 8.03, "highest_NQR_line_MHz": 1.55}, "B": {"Vzz_1e21_V_per_m2": 2.73, "asymmetry": 0.07, "Vzz_axis": "along c", "isotope": "11B", "quadrupole_coupling_size_MHz": 2.68, "highest_NQR_line_MHz": 1.34}, "O1": {"Vzz_1e21_V_per_m2": -3.55, "asymmetry": 0.16, "isotope": "17O", "quadrupole_coupling_size_MHz": 2.2, "highest_NQR_line_MHz": 0.655}, "O2": {"Vzz_1e21_V_per_m2": -4.82, "asymmetry": 0.7, "isotope": "17O", "quadrupole_coupling_size_MHz": 2.99, "highest_NQR_line_MHz": 0.831}, "O3": {"Vzz_1e21_V_per_m2": 6.31, "asymmetry": 0.78, "isotope": "17O", "quadrupole_coupling_size_MHz": 3.9, "highest_NQR_line_MHz": 1.07}, "O4": {"Vzz_1e21_V_per_m2": 6.42, "asymmetry": 0.46, "isotope": "17O", "quadrupole_coupling_size_MHz": 3.97, "highest_NQR_line_MHz": 1.15}, "O5": {"Vzz_1e21_V_per_m2": 5.79, "asymmetry": 0.39, "isotope": "17O", "quadrupole_coupling_size_MHz": 3.59, "highest_NQR_line_MHz": 1.05}}}, "structure": {"cell": {"a": 9.271, "b": 12.313, "c": 2.992}, "sites": [["Mg", "2a", 0, 0, 0], ["Mg", "2d", 0, 0.5, 0.5], ["Mg", "4g", 0.0022, 0.2814, 0], ["V", "4h", 0.2397, 0.1154, 0.5], ["B", "4h", 0.2253, 0.8606, 0.5], ["O", "4g", 0.1081, 0.1424, 0], ["O", "4g", 0.117, 0.5772, 0], ["O", "4h", 0.1263, 0.3581, 0.5], ["O", "4h", 0.1487, 0.9573, 0.5], ["O", "4h", 0.1486, 0.7638, 0.5]], "relaxed_in": "r²SCAN+U (U = 1 eV on V)", "starting_structure": "a guess, made by putting other elements into another crystal's structure, and relaxing or resizing it with learned potentials"}, "ground_state": {"method": "r²SCAN+U", "program": "dft", "energy_above_hull_meV_per_atom": 0, "magnetic_order": "antiferromagnetic", "kind_of_order_is_decided_in_this_method": false}, "notes_on_the_results": {"notes": ["By Löwdin's projections, B's p orbital along the axis of Vzz holds 0.54 electrons, and the two across it 0.64 each on average. These counts move charge from anions to cations, so they compare only between sites with like neighbours, and to about 0.03 electron. In our tests an imbalance of under 0.2 electron followed the gradient poorly.", "Where the asymmetry is near 1, Vzz's sign and axis say little.", "The remaining notes are on the crystal's structure and ground state.", "The magnetic order is undecided, since the lowest states are too close to rank with confidence.", "The gap depends on the order: in r²SCAN+U and on the same k-points, another state, with a net moment of 1.0 μB per formula unit, has a gap that is 0.10 eV narrower.", "The electrons with a U may settle in several states, and this is the lowest that a search found in this cell."]}, "run_times": {"this_property": ["r²SCAN+U single point with electric field gradients (36 atoms, 120 k-points, spin-polarised): 75 s on 16 vCPUs (AMD EPYC).", "r²SCAN+U single point (36 atoms, 120 k-points, spin-polarised): 2.0 min on 16 vCPUs (AMD EPYC).", "Together these used 52 vCPU-minutes."]}}